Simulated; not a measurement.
{"formula": "Al2O3", "space_group": "Pbcn", "property": "point defect", "of": {"defect": "F on O's site", "site": ["O", "4c", 0, 0.9501, 0.25]}, "method": {"name": "HSE06 supercell at one k-point, with the atoms held where r²SCAN left them after a search in PBEsol, and corrected for its size", "program": "VASP 6.6.1, with our DFT code for the band gap and the permittivities, and pydefect 0.10.1 for the correction", "known_error": "Twenty donors' levels were 0.13 eV from measured ones on average, but the eight deeper than 0.1 eV were 0.3 off and the worst 1.2."}, "notes": ["Charges from +1 to −1 were calculated, in a supercell of 80 atoms whose images lie 9.6 Å apart. There, at one mean-value k-point, away from Γ, VASP relaxed twelve defect structures with PBEsol, and then, with r²SCAN, the best at each charge that the defect held. A relaxation stops, often at its first step in the second functional, once it is predicted to gain under 4 meV more in the first or 8 meV in the second, and that gain is counted. One that runs out of steps may have up to 50 meV left. The size correction (after Kumagai and Oba) uses a static permittivity of 9.9 to 13.8 by axis. Of two sites it is on the one that is lowest at a charge of +1, by 0.12 eV in PBEsol. Its other charges were started only there, and on another site its levels may differ.", "Only the nearest neighbours are listed, so longer bonds may be left out.", "The remaining notes are on the crystal's structure and ground state.", "The gap in r²SCAN is typically 20 to 30% too narrow, by our tests."], "caution": "Some of these results are doubtful; see the notes after them.", "values": {"host_band_gap_eV": 7.49, "stable_charges": [1, 0], "further_charges_may_be_stable": true, "transition_levels": [{"charges": "+1/0", "above_valence_band_eV": null, "below_conduction_band_eV": null}]}, "structure": {"cell": {"a": 7.018, "b": 4.798, "c": 4.939}, "sites": [["Al", "8d", 0.1093, 0.2479, 0.031], ["O", "4c", 0, 0.9501, 0.25], ["O", "8d", 0.1541, 0.393, 0.3981]], "relaxed_in": "r²SCAN", "starting_structure": "a calculated one from the Materials Project"}, "ground_state": {"method": "r²SCAN", "program": "our DFT code", "energy_above_hull_meV_per_atom": 101, "magnetic_order": "none"}, "notes_on_the_results": {"notes": ["VASP then ran HSE06 on two of the defect's structures and on the perfect cell, with the atoms held. Those are the states that were stable in r²SCAN or might become so, and the hybrid hasn't tested any other charge. The valence-band top is the perfect cell's highest level, moved by r²SCAN's step from its k-point to the true top, and the gap of 7.5 eV is HSE06's by our DFT code.", "As the Fermi level rises through the gap, the defect's charge goes from +1 to 0. (+1/0) isn't settled: at a charge of 0, the study in r²SCAN, with self-interaction taken out, traps its electron, and the hybrid binds it less than that study does, and by under 0.6 eV if at all, on a structure from that study. It isn't known whether the defect can turn negative.", "Counting from the valence-band top, the study from r²SCAN's energies, in the same gap, has (+1/0) at 7.10 eV. That study's energy at a charge of 0 isn't plain r²SCAN's, whose self-interaction tends to spread a carrier. The trapped electron's energy is taken from its orbital, as calculated in the same structure without that carrier. Not all of that study's levels are settled.", "At a charge of +1, it has 4 Al at 1.94 to 2.13 Å, where O had 4 Al at 1.85 to 1.95 Å.", "With self-interaction taken out, the study in r²SCAN traps an electron 0.39 eV from the conduction-band bottom, at a charge of 0. Methods can differ by half an eV or more on such a carrier, even on one structure.", "These further numbers aren't settled. A state at a charge of 0 isn't counted, since a carrier is bound less than in r²SCAN with its self-interaction taken out. If it is counted, then by HSE06's own states, at +1 and 0, (+1/0) lies 0.32 eV inside the conduction band.", "No starting structure put a second electron into the first one's distortion, so a state with two may lie lower than any here, which would deepen its level or add one.", "HSE06 often makes so wide a gap too narrow, by a few tenths of an eV or, in the widest, by over 2 eV, so levels may lie further from one edge or both than is given, and one just inside the true gap may be missed.", "The remaining notes are on the crystal's structure and ground state.", "The crystal lies 101 meV per atom above another structure of this formula, a measured one (COD 2300448) in space group R-3c."]}, "run_times": {"this_property": ["Our DFT code, r²SCAN single point (20 atoms, 72 k-points): 9 s on 4 vCPUs (Intel Xeon Platinum 8375C).", "Our DFT code, HSE06 single point (20 atoms, 32 k-points): 9 s on 16 vCPUs (AMD EPYC).", "Our DFT code, r²SCAN single point with band energies (20 atoms, 96 k-points, bands at 4 k-points): 6 s on 16 vCPUs (AMD EPYC).", "Our DFT code, r²SCAN DFPT Γ-point phonons, permittivity and Born charges with their ground state (20 atoms, 72 k-points, further k-points of its own for the field's response): 20 s on 16 vCPUs (AMD EPYC).", "pydefect, finite-size charge corrections, 16 runs: 2 to 3 s each on 4 vCPUs (AMD EPYC), summing to 43 s.", "Its runs, timed or not, include those on the perfect crystal, and the semilocal search for the defect's structures."]}}